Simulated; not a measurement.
{"formula": "Sc5Co6Al", "space_group": "Cmmm", "property": "plasma frequency and Fermi velocity", "method": {"name": "r²SCAN", "program": "The DFT code and BoltzTraP2 26.3.1", "known_error": "In our tests on 28 metals, its plasma frequencies missed the measured ones by 13% in the median and were mostly too high, most of all in the magnets Fe and FeSn, at 1.7 and 2.6 times the measured."}, "notes": ["BoltzTraP2 interpolated the bands from 204 irreducible k-points. The sums over the Fermi surface are at 300 K, without spin–orbit coupling. The plasma frequency is Drude's, unscreened. All electrons are taken to have one mean free path λ, which isn't calculated. Correlations that make electrons heavier are left out.", "These are the figures of the magnetic order that is given, and can change much with that order.", "The remaining notes are on the crystal's structure and ground state.", "r²SCAN puts the magnetic metals Cr, Fe and Co too low in energy beside many of their compounds, so one that has been made can seem unstable, most of all where that element is among its competing phases.", "r²SCAN can give a metal moments that are too large, or that the real one lacks, and can choose the wrong order."], "values": {"plasma_frequency_eV": 2.47, "rms_fermi_velocity_1e5_m_per_s": 3.71, "resistivity_times_mean_free_path_1e-16_ohm_m2": 31.9, "lowest_plasma_frequency_eV": 2.32, "highest_plasma_frequency_eV": 2.65, "resistivity_times_mean_free_path_along_best_axis_1e-16_ohm_m2": 26.9, "resistivity_times_mean_free_path_along_worst_axis_1e-16_ohm_m2": 37.7}, "structure": {"cell": {"a": 4.396, "b": 13.217, "c": 6.087}, "sites": [["Sc", "2a", 0, 0, 0], ["Sc", "4i", 0, 0.3328, 0], ["Sc", "4j", 0, 0.338, 0.5], ["Co", "4l", 0, 0.5, 0.256], ["Co", "8n", 0, 0.1635, 0.2562], ["Al", "2d", 0, 0, 0.5]], "relaxed_in": "r²SCAN", "starting_structure": "a calculated one from the Alexandria database"}, "ground_state": {"method": "r²SCAN", "program": "dft", "energy_above_hull_meV_per_atom": 27, "magnetic_order": "antiferromagnetic"}, "notes_on_the_results": {"notes": ["The plasma frequency is 2.65 eV along a, 2.41 along c and 2.32 along b, with a root mean square of 2.47. On their own k-mesh, these sums have 0.25 states per eV and atom at the Fermi level.", "The resistivity times λ is 26.9 × 10⁻¹⁶ Ω m² along a, 33.2 along c and 37.7 along b, with a harmonic mean of 31.9."]}, "run_times": {"this_property": ["r²SCAN single point with band energies, 3 runs (12 atoms, 480 k-points, spin-polarised): from 43 s (bands at 88 k-points) to 80 s (bands at 320 k-points) on 16 vCPUs (AMD EPYC), summing to 2.9 min.", "BoltzTraP2, band interpolation and Boltzmann transport, 2 runs (12 atoms, 10 bands): 5 s (88 irreducible k-points) and 6 s (204 irreducible k-points) on 4 vCPUs (AMD EPYC).", "Together these used 47 vCPU-minutes."]}}